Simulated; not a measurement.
{"formula": "K2RuONI5", "space_group": "Pnma", "property": "effective masses", "method": {"name": "r²SCAN+rVV10 without spin–orbit coupling or phonons, as the bare bands' conductivity masses, averaged over each edge's carriers at 300 K", "program": "The DFT code and BoltzTraP2 26.3.1", "known_error": "We have no test on the edges of a gap that may lie between d levels, whose masses depend strongly on the functional."}, "notes": ["A carrier's mass is the harmonic mean over directions.", "The distance to the next band is the least at one k-point, among the states within 0.1 eV of the edge.", "Spin–orbit coupling on its heavy atoms can change the masses markedly.", "Coordinates of k are in the reciprocal axes of the conventional cell.", "The remaining notes are on the crystal's structure and ground state.", "The gap of a halide in r²SCAN+rVV10 is typically 25 to 35% too narrow, by our tests.", "With spin–orbit coupling a gap in r²SCAN+rVV10 is usually too narrow, so it needn't be nearer the real one than the gap without."], "caution": "The crystal's structure or ground state is in some doubt; see the notes after the results.", "structure": {"cell": {"a": 14.663, "b": 11.529, "c": 7.714}, "sites": [["K", "8d", 0.1415, 0.0006, 0.1537], ["Ru", "4c", 0.1081, 0.25, 0.6816], ["O", "4c", 0.4673, 0.25, 0.0757], ["N", "4c", 0.0195, 0.25, 0.535], ["I", "4c", 0.0017, 0.25, 0.9735], ["I", "4c", 0.2218, 0.25, 0.4001], ["I", "4c", 0.261, 0.25, 0.8877], ["I", "8d", 0.1104, 0.0129, 0.6879]], "relaxed_in": "r²SCAN+rVV10", "starting_structure": "a calculated one from the Materials Project"}, "values": {"electron_mass_mₑ": 0.92, "electron_masses_by_direction_mₑ": {"along b": 0.78, "along c": 0.84, "along a": 1.3}, "electron_density_of_states_mass_mₑ": 1.4, "effective_density_of_conduction_states_at_300_K_per_cm3": 4e+19, "conduction_bottom_at": "near k = (0, 0, 0.24)", "distance_to_the_next_conduction_band_eV": 0.08, "hole_mass_mₑ": 1.4, "hole_masses_by_direction_mₑ": {"along b": 0.83, "along a": 2.2, "along c": 2.2}, "hole_density_of_states_mass_mₑ": 3.2, "effective_density_of_valence_states_at_300_K_per_cm3": 1.4e+20, "valence_top_at": "near k = (0.39, 0, 0)", "distance_to_the_next_valence_band_eV": 0.0}, "ground_state": {"method": "r²SCAN+rVV10", "program": "dft", "energy_above_hull_meV_per_atom": 59, "magnetic_order": "none"}, "notes_on_the_results": {"notes": ["The remaining notes are on the crystal's structure and ground state.", "The ground state's band edges weren't searched for again with spin–orbit coupling, so its gap with that may be too wide."]}, "run_times": {"this_property": ["r²SCAN+rVV10 single point with band energies, 7 runs (40 atoms, 12 k-points): from 10 s (bands at 1 k-point) to 5.9 min (bands at 320 k-points) on 16 vCPUs, summing to 17 min.", "BoltzTraP2, band interpolation and Boltzmann transport (40 atoms, 22 bands, 420 irreducible k-points): 11 s on 4 vCPUs (AMD EPYC).", "Together these used 4.5 vCPU-hours."]}}